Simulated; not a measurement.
{"formula": "BaMnAsF", "space_group": "P4/nmm", "property": "electronic permittivity and Born charges", "method": {"name": "HSE06 perturbation theory, with the ions held, on the structure from r²SCAN, in its magnetic order", "program": "dft", "known_error": "In our tests of HSE06 on 15 magnetic insulators, beside four in which it gave no value or didn't finish, the electronic permittivity was typically 6% from the measured one, and no crystal's mean error was much over 10%, except in two compounds of Eu, whose values were 20 and 51% too high."}, "notes": ["The structure's stability wasn't tested in HSE06.", "The remaining notes are on the crystal's structure and ground state.", "r²SCAN can choose the wrong magnetic order, or give one to a crystal that really has none."], "caution": "Some of these results are doubtful; see the notes after them.", "structure": {"origin_choice": 2, "cell": {"a": 4.267, "c": 9.604}, "sites": [["Ba", "2c", 0.25, 0.25, 0.3391], ["Mn", "2a", 0.75, 0.25, 0], ["As", "2c", 0.25, 0.25, 0.8492], ["F", "2b", 0.75, 0.25, 0.5]], "relaxed_in": "r²SCAN", "starting_structure": "a calculated one from the Open Quantum Materials Database"}, "values": {"electronic_permittivity": null, "refractive_index": null, "principal_refractive_indices": null, "birefringence": null, "reflectance_below_the_gap": null, "electronic_polarisability_Å3_per_formula_unit": null, "electronic_permittivity_tensor": null, "born_charges_e": null}, "ground_state": {"method": "r²SCAN", "program": "dft", "energy_above_hull_meV_per_atom": 0, "magnetic_order": "antiferromagnetic"}, "notes_on_the_results": {"notes": ["The numbers that follow are only as calculated, and are too unsure to count as results. The response to a field didn't converge with the k-points of our usual mesh, and a run on a finer one gave no result.", "Electronic permittivity ε∞, with the ions held: 6.73 in the plane of a and b and 4.38 along c, with a mean of 5.95. Well below the gap and above the vibrations, the mean gives a refractive index of 2.439, and the birefringence is 0.502, with the lower index for a field along c.", "Born charges in e, as means over directions: Ba +2.97 (principal values +2.67, +2.67 and +3.58), Mn +1.14 (principal values +0.26, +1.59 and +1.59), As −2.34 (principal values −2.84, −2.84 and −1.34), F −1.77 (principal values −2.50, −1.41 and −1.41).", "Where the gap without exact exchange is narrow or closed, as it is here, HSE06's electronic permittivity can be far off.", "The remaining notes are on the crystal's structure and ground state.", "Without a U, the gap in r²SCAN of a compound with moments on an open d shell can be several times too narrow."]}, "run_times": {"this_property": ["HSE06 single point (8 atoms, 75 k-points, spin-polarised): 2.2 min on 16 vCPUs (AMD EPYC).", "HSE06 DFPT permittivity and Born charges with their ground state (8 atoms, 75 k-points, spin-polarised): 11 min on 16 vCPUs (AMD EPYC).", "HSE06 DFPT permittivity and Born charges with their ground state, unfinished (8 atoms, 216 k-points, spin-polarised): 5.0 h on 16 vCPUs (AMD EPYC).", "Together these used 84 vCPU-hours."]}}